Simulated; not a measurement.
{"formula": "C7H17EuO11", "space_group": "P-1", "property": "band gap", "method": {"name": "HSE06, without phonons or spin–orbit coupling", "program": "dft", "known_error": "We have no test on trivalent europium, whose empty 4f level may set the gap, and in our tests on three chalcogenides of divalent europium, whose gaps start from 4f levels, HSE06 was 1 to 1.5 eV narrower than the measured gap."}, "notes": ["HSE06 with spin–orbit coupling isn't set up here for magnets.", "Spin–orbit coupling, which is left out, splits a partly filled f shell, and may change this gap markedly.", "Coordinates of k are in the reciprocal axes of the conventional cell.", "The remaining notes are on the crystal's structure and ground state.", "r²SCAN puts Eu's filled 4f levels too high, which narrows the gap of a compound of divalent Eu or closes it, and its volume can be 5% too small. It also binds trivalent Eu too weakly, by about 0.6 eV for each Eu atom beyond its usual error, in our test against measurement.", "r²SCAN+rVV10 can choose the wrong magnetic order, or give one to a crystal that really has none."], "caution": "The crystal's structure or ground state is in some doubt; see the notes after the results.", "structure": {"cell": {"a": 8.046, "b": 8.876, "c": 9.813, "alpha": 86.13, "beta": 72.54, "gamma": 67.62}, "sites": [["Eu", "2i", 0.0689, 0.2869, 0.0979], ["H", "2i", 0.0816, 0.5178, 0.619], ["H", "2i", 0.0936, 0.3444, 0.4095], ["H", "2i", 0.0681, 0.795, 0.448], ["H", "2i", 0.1533, 0.955, 0.4098], ["H", "2i", 0.2046, 0.9333, 0.9886], ["H", "2i", 0.2107, 0.2233, 0.587], ["H", "2i", 0.224, 0.5444, 0.2838], ["H", "2i", 0.244, 0.0401, 0.8597], ["H", "2i", 0.3451, 0.2954, 0.4716], ["H", "2i", 0.3379, 0.8314, 0.1645], ["H", "2i", 0.3564, 0.8523, 0.6766], ["H", "2i", 0.3836, 0.6708, 0.709], ["H", "2i", 0.413, 0.5271, 0.1318], ["H", "2i", 0.4089, 0.2239, 0.2237], ["H", "2i", 0.4329, 0.6107, 0.4052], ["H", "2i", 0.4824, 0.1002, 0.0984], ["H", "2i", 0.4647, 0.7981, 0.3711], ["C", "2i", 0.039, 0.0302, 0.7], ["C", "2i", 0.1171, 0.8679, 0.363], ["C", "2i", 0.1509, 0.6539, 0.1011], ["C", "2i", 0.2757, 0.6134, 0.1961], ["C", "2i", 0.298, 0.7581, 0.2529], ["C", "2i", 0.3547, 0.3865, 0.7912], ["C", "2i", 0.4579, 0.6946, 0.3219], ["O", "2i", 0.0119, 0.3726, 0.3469], ["O", "2i", 0.0185, 0.9117, 0.77], ["O", "2i", 0.0738, 0.5568, 0.0896], ["O", "2i", 0.1248, 0.7798, 0.0298], ["O", "2i", 0.1853, 0.0626, 0.6791], ["O", "2i", 0.2153, 0.3206, 0.5324], ["O", "2i", 0.2576, 0.0176, 0.9556], ["O", "2i", 0.263, 0.5381, 0.7878], ["O", "2i", 0.306, 0.2949, 0.8841], ["O", "2i", 0.3647, 0.1774, 0.1604], ["O", "2i", 0.4528, 0.7433, 0.6746]], "relaxed_in": "r²SCAN+rVV10", "starting_structure": "a measured one from the Crystallography Open Database"}, "values": {"band_gap_eV": 3.17, "gap_type": "direct", "valence_top_at": "zone-boundary point k = (0.5, 0.5, 0.5)", "conduction_bottom_at": "zone-boundary point k = (0.5, 0.5, 0.5)", "least_direct_gap_eV": 3.17, "band_gap_with_spin_orbit_eV": null}, "ground_state": {"method": "r²SCAN+rVV10", "program": "dft", "energy_above_hull_meV_per_atom": 60, "band_gap_eV": 0.68, "magnetic_order": "ferromagnetic", "kind_of_order_is_decided_in_this_method": false}, "notes_on_the_results": {"notes": ["Both edges belong to the majority spin.", "The conduction bands are as low at the zone-boundary point k = (0, 0.5, −0.5), to within 0.01 eV.", "The remaining notes are on the crystal's structure and ground state.", "Its Eu has a moment of about 6 μB, which marks it as trivalent, or nearly so. The real trivalent ion has no moment in its ground state, since its orbital moment, which is left out here, cancels its spin. r²SCAN+rVV10 also puts its one empty majority-spin 4f level at or just above the Fermi level, which closes any real gap or makes it far too narrow.", "The magnetic order is undecided, since the lowest states are too close to rank with confidence."]}, "run_times": {"this_property": ["HSE06 single point with band energies (72 atoms, 12 k-points, bands at 8 k-points, spin-polarised): 1.9 min on 32 vCPUs (AMD EPYC)."]}}